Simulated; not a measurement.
{"formula": "La3GaO6", "space_group": "Cmc2_1", "property": "Seebeck coefficient against doping and temperature", "of": {"carriers": "electrons"}, "method": {"name": "Boltzmann equation at a constant relaxation time, on r²SCAN's bands with spin–orbit coupling", "program": "The DFT code and BoltzTraP2 26.3.1"}, "notes": ["BoltzTraP2 interpolated the bands from 104 k-points that symmetry leaves distinct, and misses further points near the edges by about 2 meV.", "Each mass is that of one parabolic band with as many electrons and the same conductivity or Seebeck coefficient.", "The values without an axis are for grains of all orientations side by side.", "While one sign of carrier conducts, the coefficient depends on how the relaxation time changes with energy, and not on its length. The second set of values has scattering in proportion to the density of states, which in doped crystals missed measurements by more, nearly always falling short, and sometimes had the wrong sign.", "The highest power factor is sought among the dopings of 10¹⁷ to 10²¹ per cm³ that give the coefficient the carriers' own sign, and leave the Fermi level within 0.5 eV of the gap.", "Doping only moves the Fermi level in the static crystal's bands, which is crude at 10²¹ per cm³. Phonon drag and polarons are left out, and whether the crystal can be so doped or so heated isn't calculated.", "The remaining notes are on the crystal's structure and ground state.", "The gap in r²SCAN is typically 20 to 30% too narrow, by our tests."], "caution": "Some of these results are doubtful; see the notes after them.", "structure": {"cell": {"a": 9.404, "b": 11.829, "c": 5.684}, "sites": [["La", "4a", 0, 0.1053, 0], ["La", "8b", 0.1937, 0.3929, 0.0375], ["Ga", "4a", 0, 0.3085, 0.5752], ["O", "4a", 0, 0.286, 0.2537], ["O", "4a", 0, 0.4547, 0.6992], ["O", "8b", 0.1516, 0.2402, 0.7365], ["O", "8b", 0.159, 0.0114, 0.2719]], "relaxed_in": "r²SCAN", "starting_structure": "a calculated one from the Materials Project"}, "values": {"net_doping_per_cm3": [1e+18, 1e+19, 1e+20, 1e+21], "seebeck_coefficient_microvolt_per_K": {"300 K": [-440, -247, -90, -22], "600 K": [-536, -340, -159, -46], "900 K": [-603, -406, -218, -75]}, "seebeck_coefficient_with_scattering_by_density_of_states_microvolt_per_K": {"300 K": [-383, -193, -44, 55], "600 K": [-471, -275, -93, 51], "900 K": [-532, -334, -143, 22]}, "seebeck_coefficient_by_axis_microvolt_per_K": {"a": {"300 K": [-444, -252, -96, -34], "600 K": [-546, -350, -171, -51], "900 K": [-613, -416, -227, -72]}, "b": {"300 K": [-441, -248, -89, 4], "600 K": [-532, -336, -153, -15], "900 K": [-592, -394, -204, -46]}, "c": {"300 K": [-435, -242, -81, -30], "600 K": [-525, -328, -147, -73], "900 K": [-601, -404, -219, -112]}}, "conductivity_over_relaxation_time_1e18_per_ohm_m_s": {"300 K": [0.039, 0.38, 3.4, 13], "600 K": [0.031, 0.31, 2.7, 11], "900 K": [0.022, 0.21, 1.9, 9.4]}, "conductivity_over_relaxation_time_by_axis_1e18_per_ohm_m_s": {"a": {"300 K": [0.045, 0.44, 4.0, 21], "600 K": [0.038, 0.38, 3.4, 17], "900 K": [0.028, 0.27, 2.5, 13]}, "b": {"300 K": [0.039, 0.39, 3.4, 11], "600 K": [0.031, 0.31, 2.7, 9.3], "900 K": [0.021, 0.2, 1.8, 7.6]}, "c": {"300 K": [0.033, 0.32, 2.7, 7.1], "600 K": [0.025, 0.24, 2.0, 7.4], "900 K": [0.016, 0.16, 1.4, 7.0]}}, "fermi_level_above_the_conduction_band_bottom_eV": {"300 K": [-0.07, 0.0, 0.1, 0.31], "600 K": [-0.2, -0.08, 0.07, 0.28], "900 K": [-0.37, -0.19, 0.0, 0.24]}, "conductivity_mass_in_electron_masses": {"300 K": [0.72, 0.73, 0.84, 2.2], "600 K": [0.9, 0.91, 1.0, 2.5], "900 K": [1.3, 1.3, 1.5, 3.0]}, "seebeck_mass_in_electron_masses": {"300 K": [0.66, 0.67, 0.68, 0.75], "600 K": [0.7, 0.7, 0.72, 0.78], "900 K": [0.78, 0.78, 0.8, 0.87]}, "highest_power_factor_over_relaxation_time_1e10_W_per_m_K2_s": {"300 K": 3.0, "600 K": 6.9, "900 K": 9.6}, "doping_at_that_power_factor_per_cm3": {"300 K": 4e+19, "600 K": 1e+20, "900 K": 2e+20}, "seebeck_coefficient_at_that_power_factor_microvolt_per_K": {"300 K": -139, "600 K": -159, "900 K": -173}, "gap_of_these_bands_eV": 4.44}, "ground_state": {"method": "r²SCAN", "program": "dft", "energy_above_hull_meV_per_atom": 0, "magnetic_order": "none"}, "notes_on_the_results": {"notes": ["The bands have a gap of 4.44 eV, against a gap of 4.45 eV without spin–orbit coupling. r²SCAN puts empty f bands too low and filled ones too high, so these results would be unreliable if the narrow f bands of La lay near a band edge, which this calculation doesn't tell.", "Within 0.3 eV of their bottom, the conduction bands have minima at Γ (one valley)."], "on_the_method": {"known_error": "In our only tests with gaps over 1 eV in r²SCAN, on three oxides and TiCoSb, whose gaps reach 2.2 eV, it fell short of all 14 measured coefficients, typically by a third."}}, "run_times": {"this_property": ["r²SCAN+SOC single point with band energies, 3 runs (20 atoms, 32 k-points): from 42 s (bands at 27 k-points) to 1.7 min (bands at 86 k-points) on 16 vCPUs (AMD EPYC), summing to 3.2 min.", "BoltzTraP2, band interpolation and Boltzmann transport (20 atoms, 52 bands, 104 irreducible k-points): 18 s on 4 vCPUs (Intel Xeon).", "BoltzTraP2, band interpolation and search for valleys (20 atoms, 52 bands, 104 irreducible k-points): 4 s on 4 vCPUs (Intel Xeon).", "Together these used 53 vCPU-minutes."]}}